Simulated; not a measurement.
{"material": "amorphous Hf₀.₇Ta₀.₃O₁.₈₄N₀.₂ on GaN", "family": "amorphous insulators on GaN and silicon carbide", "design": {"channel": "GaN", "host": "Hf", "guest": "Ta", "share": 0.3, "nitrogen": 0.1}, "what": "one periodic stack of amorphous Hf₀.₇Ta₀.₃O₁.₈₄N₀.₂ and GaN(0001), with two interfaces", "formula": "Ga120Hf24Ta10H18N128O70", "method": "Quenched from the melt with the learned potential PET-MAD, and partly relaxed in r²SCAN with the channel's inner planes held. The barriers use this stack's line-up, HSE06 edges for the channel, and dielectric-dependent PBE0 edges for the vibrating glass. The channel is two mirrored halves, whose backs are capped with hydrogen and face each other across a gap.", "check_against_measurements": {"summary": "Barriers for holes were compared with 18 photoemission values from three groups, mostly of simple oxides on GaN. A change of insulator within one group's values was 0.63 eV off, against 1.03 eV for predicting no change, but among the metal oxides alone it was hardly better than predicting no change. Barriers for electrons failed the same check (1.6 eV off, no better than no change), and oxynitrides, the interface's own dipole and the other properties are unchecked.", "properties": {"barrier for holes": {"bar": "missed, with an error in a change of 0.63 eV, where 0.5 was allowed and predicting no change gives 1.03", "least_change_taken_as_resolved": "0.65 eV"}}, "failed": {"barrier for electrons": "an error in a change of 1.63 eV, against a bar of 0.50 and 1.60 for predicting no change"}}, "known_limit": "Against 12 measured cases on GaN and SiC, ten of this method's conduction edges were within about 0.8 eV, as often high as low. MgO's was about 3 eV too low, and that of an oxide of Al and Ti 1.5 eV too high. So a change in the barrier for electrons between insulators was no better than predicting none.", "caveats": ["By our own rule, a cell is partly crystallised if its cations' strongest Bragg peak is over half a perfect crystal's. Glassy ones have 0.15 to 0.4 of it, and some lie between.", "The hybrid's gaps of these glasses can miss those of real films by about 2 eV either way. Silica's is 9.9 eV against a measured 8.9 (Afanas'ev and Stesmans, 2000), and MgO's barriers on GaN are 2.3 eV for holes and 0.1 for electrons, against a measured 1.2 and 2.8 (Supardan and colleagues, 2019)."], "against_photoemission": "This very pair wasn't compared. In the check's HfO₂ on GaN, the barrier for holes is 0.31 eV above the median of 2 series of measurements (whose values span 1.3 eV). Nitrogen moves the valence edge, and this design may miss by another amount.", "quench_ps": 13.8, "partly_crystallised": false, "strongest_bragg_peak_of_the_cations": 0.366, "barriers_ev": {"electrons": 1.443, "holes": 0.617}, "r2scan_gap_at_one_k_point_ev": 2.101, "largest_force_left_ev_angstrom": 0.386, "structure_from_learned_potential": {"lattice_angstrom": [[9.567, 5.524, 0.0], [-9.567, 5.524, 0.0], [0.0, 0.0, 44.381]], "sites_fractional": [["Ga", 0.9995, 0.4994, 0.6317], ["Ga", 0.1618, 0.8309, 0.6324], ["Ga", 0.0008, 0.001, 0.6328], ["Ga", 0.1618, 0.3315, 0.6313], ["Ga", 0.3325, 0.6689, 0.6334], ["Ga", 0.3335, 0.1696, 0.6321], ["Ga", 0.4981, 0.4944, 0.6338], ["Ga", 0.6636, 0.8296, 0.6307], ["Ga", 0.4986, 0.9988, 0.6311], ["Ga", 0.6663, 0.3309, 0.6323], ["Ga", 0.8283, 0.6672, 0.6327], ["Ga", 0.828, 0.1602, 0.6297], ["N", 0.1638, 0.6658, 0.6173], ["N", 0.3304, 0.9989, 0.6193], ["N", 0.1654, 0.1662, 0.6174], ["N", 0.332, 0.4994, 0.6195], ["N", 0.4989, 0.8325, 0.6173], ["N", 0.5005, 0.3323, 0.6173], ["N", 0.6606, 0.6626, 0.6176], ["N", 0.8325, 0.995, 0.6176], ["N", 0.6642, 0.1645, 0.6167], ["N", 0.8329, 0.5014, 0.619], ["N", 0.9971, 0.8331, 0.6179], ["N", 0.9947, 0.3311, 0.6173], ["Ga", 0.1665, 0.6667, 0.5737], ["Ga", 0.3327, 0.9998, 0.5741], ["Ga", 0.1664, 0.1663, 0.5736], ["Ga", 0.3339, 0.5004, 0.5746], ["Ga", 0.4995, 0.8328, 0.5735], ["Ga", 0.5002, 0.3336, 0.5737], ["Ga", 0.6657, 0.6656, 0.5737], ["Ga", 0.8337, 0.9989, 0.5734], ["Ga", 0.6662, 0.1667, 0.5731], ["Ga", 0.8334, 0.5004, 0.5742], ["Ga", 0.9996, 0.8333, 0.574], ["Ga", 0.9996, 0.3335, 0.5733], ["N", 0.0, 0.5, 0.5593], ["N", 0.1667, 0.8333, 0.5593], ["N", 0.0, 0.0, 0.5593], ["N", 0.1667, 0.3333, 0.5593], ["N", 0.3333, 0.6667, 0.5593], ["N", 0.3333, 0.1667, 0.5593], ["N", 0.5, 0.5, 0.5593], ["N", 0.6667, 0.8333, 0.5593], ["N", 0.5, 0.0, 0.5593], ["N", 0.6667, 0.3333, 0.5593], ["N", 0.8333, 0.6667, 0.5593], ["N", 0.8333, 0.1667, 0.5593], ["Ga", 0.0, 0.5, 0.5152], ["Ga", 0.1667, 0.8333, 0.5152], ["Ga", 0.0, 0.0, 0.5152], ["Ga", 0.1667, 0.3333, 0.5152], ["Ga", 0.3333, 0.6667, 0.5152], ["Ga", 0.3333, 0.1667, 0.5152], ["Ga", 0.5, 0.5, 0.5152], ["Ga", 0.6667, 0.8333, 0.5152], ["Ga", 0.5, 0.0, 0.5152], ["Ga", 0.6667, 0.3333, 0.5152], ["Ga", 0.8333, 0.6667, 0.5152], ["Ga", 0.8333, 0.1667, 0.5152], ["N", 0.1667, 0.6667, 0.5007], ["N", 0.3333, 1.0, 0.5007], ["N", 0.1667, 0.1667, 0.5007], ["N", 0.3333, 0.5, 0.5007], ["N", 0.5, 0.8333, 0.5007], ["N", 0.5, 0.3333, 0.5007], ["N", 0.6667, 0.6667, 0.5007], ["N", 0.8333, 1.0, 0.5007], ["N", 0.6667, 0.1667, 0.5007], ["N", 0.8333, 0.5, 0.5007], ["N", 0.0, 0.8333, 0.5007], ["N", 1.0, 0.3333, 0.5007], ["Ga", 0.1667, 0.6667, 0.4566], ["Ga", 0.3333, 1.0, 0.4566], ["Ga", 0.1667, 0.1667, 0.4566], ["Ga", 0.3333, 0.5, 0.4566], ["Ga", 0.5, 0.8333, 0.4566], ["Ga", 0.5, 0.3333, 0.4566], ["Ga", 0.6667, 0.6667, 0.4566], ["Ga", 0.8333, 1.0, 0.4566], ["Ga", 0.6667, 0.1667, 0.4566], ["Ga", 0.8333, 0.5, 0.4566], ["Ga", 0.0, 0.8333, 0.4566], ["Ga", 1.0, 0.3333, 0.4566], ["N", 0.0, 0.5, 0.4422], ["N", 0.1667, 0.8333, 0.4422], ["N", 0.0, 0.0, 0.4422], ["N", 0.1667, 0.3333, 0.4422], ["N", 0.3333, 0.6667, 0.4422], ["N", 0.3333, 0.1667, 0.4422], ["N", 0.5, 0.5, 0.4422], ["N", 0.6667, 0.8333, 0.4422], ["N", 0.5, 0.0, 0.4422], ["N", 0.6667, 0.3333, 0.4422], ["N", 0.8333, 0.6667, 0.4422], ["N", 0.8333, 0.1667, 0.4422], ["Ga", 0.0, 0.5, 0.3981], ["Ga", 0.1667, 0.8333, 0.3981], ["Ga", 0.0, 0.0, 0.3981], ["Ga", 0.1667, 0.3333, 0.3981], ["Ga", 0.3333, 0.6667, 0.3981], ["Ga", 0.3333, 0.1667, 0.3981], ["Ga", 0.5, 0.5, 0.3981], ["Ga", 0.6667, 0.8333, 0.3981], ["Ga", 0.5, 0.0, 0.3981], ["Ga", 0.6667, 0.3333, 0.3981], ["Ga", 0.8333, 0.6667, 0.3981], ["Ga", 0.8333, 0.1667, 0.3981], ["N", 0.1667, 0.6667, 0.3837], ["N", 0.3333, 1.0, 0.3837], ["N", 0.1667, 0.1667, 0.3837], ["N", 0.3333, 0.5, 0.3837], ["N", 0.5, 0.8333, 0.3837], ["N", 0.5, 0.3333, 0.3837], ["N", 0.6667, 0.6667, 0.3837], ["N", 0.8333, 1.0, 0.3837], ["N", 0.6667, 0.1667, 0.3837], ["N", 0.8333, 0.5, 0.3837], ["N", 0.0, 0.8333, 0.3837], ["N", 1.0, 0.3333, 0.3837], ["H", 0.3333, 1.0, 0.3607], ["H", 0.1667, 0.1667, 0.3607], ["H", 0.3333, 0.5, 0.3607], ["H", 0.5, 0.8333, 0.3607], ["H", 0.6667, 0.6667, 0.3607], ["H", 0.6667, 0.1667, 0.3607], ["H", 0.8333, 0.5, 0.3607], ["H", 0.0, 0.8333, 0.3607], ["H", 1.0, 0.3333, 0.3607], ["Ga", 0.9976, 0.5021, 0.0011], ["Ga", 0.1642, 0.8331, 0.0018], ["Ga", 0.9979, 0.9976, 0.9993], ["Ga", 0.1659, 0.335, 0.0006], ["Ga", 0.3335, 0.6659, 0.9995], ["Ga", 0.3361, 0.1697, 0.0], ["Ga", 0.4982, 0.4977, 0.0003], ["Ga", 0.6658, 0.8362, 0.0012], ["Ga", 0.4974, 0.9967, 0.0022], ["Ga", 0.6669, 0.3345, 0.9988], ["Ga", 0.8343, 0.6677, 0.0017], ["Ga", 0.835, 0.1663, 0.0009], ["N", 0.1681, 0.6677, 0.0142], ["N", 0.332, 0.0012, 0.015], ["N", 0.1659, 0.1665, 0.013], ["N", 0.3335, 0.5, 0.0145], ["N", 0.498, 0.831, 0.0157], ["N", 0.5005, 0.3344, 0.0148], ["N", 0.6643, 0.6665, 0.0142], ["N", 0.8338, 0.9999, 0.0151], ["N", 0.6664, 0.166, 0.0135], ["N", 0.8306, 0.5001, 0.0151], ["N", 0.9994, 0.8344, 0.0157], ["N", 0.9995, 0.3345, 0.0151], ["Ga", 0.1673, 0.6668, 0.0585], ["Ga", 0.3331, 0.0005, 0.0588], ["Ga", 0.1666, 0.1665, 0.0579], ["Ga", 0.3337, 0.5002, 0.0585], ["Ga", 0.4996, 0.8326, 0.059], ["Ga", 0.5004, 0.3336, 0.0585], ["Ga", 0.6661, 0.6664, 0.0585], ["Ga", 0.8337, 0.0, 0.0588], ["Ga", 0.667, 0.1671, 0.0582], ["Ga", 0.8327, 0.4997, 0.0587], ["Ga", 0.9999, 0.8338, 0.0591], ["Ga", 0.0001, 0.3335, 0.0587], ["N", 0.0, 0.5, 0.0729], ["N", 0.1667, 0.8333, 0.0729], ["N", 0.0, 0.0, 0.0729], ["N", 0.1667, 0.3333, 0.0729], ["N", 0.3333, 0.6667, 0.0729], ["N", 0.3333, 0.1667, 0.0729], ["N", 0.5, 0.5, 0.0729], ["N", 0.6667, 0.8333, 0.0729], ["N", 0.5, 0.0, 0.0729], ["N", 0.6667, 0.3333, 0.0729], ["N", 0.8333, 0.6667, 0.0729], ["N", 0.8333, 0.1667, 0.0729], ["Ga", 0.0, 0.5, 0.117], ["Ga", 0.1667, 0.8333, 0.117], ["Ga", 0.0, 0.0, 0.117], ["Ga", 0.1667, 0.3333, 0.117], ["Ga", 0.3333, 0.6667, 0.117], ["Ga", 0.3333, 0.1667, 0.117], ["Ga", 0.5, 0.5, 0.117], ["Ga", 0.6667, 0.8333, 0.117], ["Ga", 0.5, 0.0, 0.117], ["Ga", 0.6667, 0.3333, 0.117], ["Ga", 0.8333, 0.6667, 0.117], ["Ga", 0.8333, 0.1667, 0.117], ["N", 0.1667, 0.6667, 0.1315], ["N", 0.3333, 1.0, 0.1315], ["N", 0.1667, 0.1667, 0.1315], ["N", 0.3333, 0.5, 0.1315], ["N", 0.5, 0.8333, 0.1315], ["N", 0.5, 0.3333, 0.1315], ["N", 0.6667, 0.6667, 0.1315], ["N", 0.8333, 1.0, 0.1315], ["N", 0.6667, 0.1667, 0.1315], ["N", 0.8333, 0.5, 0.1315], ["N", 0.0, 0.8333, 0.1315], ["N", 1.0, 0.3333, 0.1315], ["Ga", 0.1667, 0.6667, 0.1756], ["Ga", 0.3333, 1.0, 0.1756], ["Ga", 0.1667, 0.1667, 0.1756], ["Ga", 0.3333, 0.5, 0.1756], ["Ga", 0.5, 0.8333, 0.1756], ["Ga", 0.5, 0.3333, 0.1756], ["Ga", 0.6667, 0.6667, 0.1756], ["Ga", 0.8333, 1.0, 0.1756], ["Ga", 0.6667, 0.1667, 0.1756], ["Ga", 0.8333, 0.5, 0.1756], ["Ga", 0.0, 0.8333, 0.1756], ["Ga", 1.0, 0.3333, 0.1756], ["N", 0.0, 0.5, 0.19], ["N", 0.1667, 0.8333, 0.19], ["N", 0.0, 0.0, 0.19], ["N", 0.1667, 0.3333, 0.19], ["N", 0.3333, 0.6667, 0.19], ["N", 0.3333, 0.1667, 0.19], ["N", 0.5, 0.5, 0.19], ["N", 0.6667, 0.8333, 0.19], ["N", 0.5, 0.0, 0.19], ["N", 0.6667, 0.3333, 0.19], ["N", 0.8333, 0.6667, 0.19], ["N", 0.8333, 0.1667, 0.19], ["Ga", 0.0, 0.5, 0.2341], ["Ga", 0.1667, 0.8333, 0.2341], ["Ga", 0.0, 0.0, 0.2341], ["Ga", 0.1667, 0.3333, 0.2341], ["Ga", 0.3333, 0.6667, 0.2341], ["Ga", 0.3333, 0.1667, 0.2341], ["Ga", 0.5, 0.5, 0.2341], ["Ga", 0.6667, 0.8333, 0.2341], ["Ga", 0.5, 0.0, 0.2341], ["Ga", 0.6667, 0.3333, 0.2341], ["Ga", 0.8333, 0.6667, 0.2341], ["Ga", 0.8333, 0.1667, 0.2341], ["N", 0.1667, 0.6667, 0.2485], ["N", 0.3333, 1.0, 0.2485], ["N", 0.1667, 0.1667, 0.2485], ["N", 0.3333, 0.5, 0.2485], ["N", 0.5, 0.8333, 0.2485], ["N", 0.5, 0.3333, 0.2485], ["N", 0.6667, 0.6667, 0.2485], ["N", 0.8333, 1.0, 0.2485], ["N", 0.6667, 0.1667, 0.2485], ["N", 0.8333, 0.5, 0.2485], ["N", 0.0, 0.8333, 0.2485], ["N", 1.0, 0.3333, 0.2485], ["H", 0.3333, 1.0, 0.2715], ["H", 0.1667, 0.1667, 0.2715], ["H", 0.3333, 0.5, 0.2715], ["H", 0.5, 0.8333, 0.2715], ["H", 0.6667, 0.6667, 0.2715], ["H", 0.6667, 0.1667, 0.2715], ["H", 0.8333, 0.5, 0.2715], ["H", 0.0, 0.8333, 0.2715], ["H", 1.0, 0.3333, 0.2715], ["O", 0.6572, 0.8577, 0.8407], ["O", 0.8006, 0.3897, 0.7859], ["O", 0.8723, 0.434, 0.8569], ["O", 0.8658, 0.2762, 0.9011], ["O", 0.4256, 0.0982, 0.7175], ["O", 0.1134, 0.9135, 0.7887], ["O", 0.3629, 0.1716, 0.9585], ["Hf", 0.1769, 0.1857, 0.6994], ["N", 0.9199, 0.399, 0.7355], ["O", 0.9353, 0.243, 0.782], ["N", 0.4961, 0.6778, 0.9089], ["O", 0.378, 0.0767, 0.78], ["Ta", 0.754, 0.2293, 0.7596], ["O", 0.3668, 0.2263, 0.8475], ["O", 0.8038, 0.8035, 0.7252], ["O", 0.6534, 0.8312, 0.6745], ["O", 0.0234, 0.0112, 0.6752], ["N", 0.0903, 0.2817, 0.7298], ["O", 0.8128, 0.698, 0.6732], ["Ta", 0.2062, 0.7694, 0.874], ["O", 0.1405, 0.2827, 0.8591], ["Hf", 0.0254, 0.3852, 0.8664], ["Hf", 0.1823, 0.1553, 0.8813], ["O", 0.1914, 0.5703, 0.7288], ["O", 0.1088, 0.6085, 0.8462], ["Ta", 0.7223, 0.0341, 0.8229], ["Hf", 0.3583, 0.3916, 0.7633], ["O", 0.252, 0.9176, 0.8495], ["O", 0.6057, 0.5796, 0.8622], ["Hf", 0.5116, 0.6954, 0.8617], ["Hf", 0.8243, 0.5292, 0.7475], ["O", 0.1217, 0.3017, 0.6723], ["Ta", 0.2917, 0.9911, 0.7438], ["O", 0.3921, 0.5431, 0.8314], ["Hf", 0.5334, 0.3319, 0.9268], ["O", 0.3556, 0.6635, 0.9577], ["Ta", 0.6445, 0.9782, 0.6961], ["O", 0.6615, 0.5095, 0.7235], ["Hf", 0.6668, 0.6747, 0.937], ["O", 0.2779, 0.817, 0.7337], ["O", 0.8699, 0.9906, 0.804], ["O", 0.4992, 0.496, 0.957], ["Hf", 0.9415, 0.8523, 0.8107], ["O", 0.1061, 0.4069, 0.8218], ["Ta", 0.0727, 0.4008, 0.7592], ["O", 0.9782, 0.9776, 0.9579], ["Hf", 0.4977, 0.4207, 0.8312], ["O", 0.9843, 0.4965, 0.9603], ["O", 0.3525, 0.2923, 0.7264], ["Hf", 0.0514, 0.1885, 0.8178], ["O", 0.6567, 0.0696, 0.7863], ["O", 0.6899, 0.4533, 0.831], ["O", 0.0871, 0.5836, 0.789], ["Hf", 0.2609, 0.0622, 0.8174], ["O", 0.5209, 0.4903, 0.6753], ["O", 0.6335, 0.3353, 0.8859], ["O", 0.4935, 0.1294, 0.9129], ["Ta", 0.503, 0.8326, 0.9339], ["Hf", 0.663, 0.1702, 0.8869], ["Hf", 0.8513, 0.0185, 0.9298], ["O", 0.6543, 0.993, 0.9102], ["O", 0.1386, 0.0041, 0.7261], ["Hf", 0.9658, 0.831, 0.7015], ["O", 0.538, 0.8591, 0.728], ["O", 0.8287, 0.8299, 0.9113], ["O", 0.817, 0.1343, 0.6716], ["O", 0.384, 0.7637, 0.7881], ["Hf", 0.9144, 0.5441, 0.8155], ["O", 0.8678, 0.1698, 0.9593], ["Ta", 0.3711, 0.6972, 0.7479], ["O", 0.1726, 0.9911, 0.9091], ["Hf", 0.6337, 0.6588, 0.7032], ["O", 0.6906, 0.5365, 0.914], ["O", 0.0185, 0.1329, 0.9066], ["O", 0.1518, 0.8478, 0.9601], ["O", 0.6063, 0.0745, 0.848], ["Hf", 0.0004, 0.3614, 0.937], ["O", 0.9104, 0.7031, 0.8419], ["O", 0.8642, 0.6564, 0.7842], ["O", 0.3356, 0.838, 0.9078], ["Hf", 0.3171, 0.4855, 0.9271], ["O", 0.1699, 0.3648, 0.959], ["Hf", 0.9975, 0.8235, 0.9305], ["O", 0.6451, 0.2896, 0.7398], ["O", 0.8383, 0.6928, 0.9603], ["O", 0.1222, 0.8073, 0.6744], ["N", 0.1517, 0.4738, 0.9039], ["O", 0.3522, 0.7331, 0.8523], ["Ta", 0.2502, 0.6027, 0.8143], ["O", 0.3381, 0.204, 0.6731], ["O", 0.7695, 0.1257, 0.7248], ["O", 0.3451, 0.3294, 0.9079], ["Hf", 0.7694, 0.5391, 0.872], ["O", 0.0136, 0.4907, 0.6753], ["N", 0.2734, 0.512, 0.7755], ["Ta", 0.1589, 0.6701, 0.6953], ["O", 0.6562, 0.3362, 0.9583], ["O", 0.0331, 0.7116, 0.897], ["Hf", 0.956, 0.2997, 0.6977], ["O", 0.4568, 0.9498, 0.9612], ["O", 0.5236, 0.0018, 0.6731], ["Hf", 0.5291, 0.3103, 0.7019], ["O", 0.4711, 0.6003, 0.7355], ["N", 0.6564, 0.8458, 0.9582], ["O", 0.8784, 0.1774, 0.8436], ["N", 0.0799, 0.031, 0.84], ["O", 0.5178, 0.4376, 0.7875], ["N", 0.308, 0.6938, 0.6741], ["Hf", 0.3255, 0.9985, 0.9364], ["O", 0.9823, 0.6751, 0.7229], ["O", 0.2282, 0.2323, 0.7935], ["O", 0.6618, 0.3142, 0.673]]}, "structure_after_r2scan": {"lattice_angstrom": [[9.567, 5.524, 0.0], [-9.567, 5.524, 0.0], [0.0, 0.0, 44.381]], "sites_fractional": [["Ga", 0.0008, 0.5, 0.6319], ["Ga", 0.1627, 0.8312, 0.6322], ["Ga", 0.0026, 0.0019, 0.6328], ["Ga", 0.1629, 0.3311, 0.6312], ["Ga", 0.3338, 0.6694, 0.633], ["Ga", 0.3347, 0.1708, 0.6323], ["Ga", 0.4994, 0.4955, 0.6338], ["Ga", 0.6652, 0.8305, 0.631], ["Ga", 0.5001, 0.9996, 0.6315], ["Ga", 0.6664, 0.3314, 0.6321], ["Ga", 0.8295, 0.668, 0.6327], ["Ga", 0.8291, 0.1608, 0.6294], ["N", 0.1645, 0.6662, 0.6171], ["N", 0.3319, 0.9997, 0.6193], ["N", 0.1668, 0.1665, 0.6171], ["N", 0.3327, 0.4995, 0.6192], ["N", 0.5008, 0.8339, 0.6173], ["N", 0.5013, 0.3334, 0.6171], ["N", 0.6621, 0.6638, 0.6175], ["N", 0.8339, 0.9955, 0.6174], ["N", 0.665, 0.165, 0.6166], ["N", 0.834, 0.502, 0.619], ["N", 0.9981, 0.8337, 0.6178], ["N", 0.9958, 0.3317, 0.6172], ["Ga", 0.1664, 0.6667, 0.5737], ["Ga", 0.333, 0.0001, 0.5743], ["Ga", 0.1667, 0.1664, 0.5736], ["Ga", 0.334, 0.5003, 0.5746], ["Ga", 0.4999, 0.8332, 0.5736], ["Ga", 0.5002, 0.3338, 0.5738], ["Ga", 0.6658, 0.6658, 0.5738], ["Ga", 0.8338, 0.9988, 0.5735], ["Ga", 0.6661, 0.1667, 0.5732], ["Ga", 0.8336, 0.5006, 0.5744], ["Ga", 0.9996, 0.8334, 0.574], ["Ga", 0.9998, 0.3337, 0.5734], ["N", 0.0, 0.5, 0.5593], ["N", 0.1667, 0.8333, 0.5593], ["N", 0.0, 0.0, 0.5593], ["N", 0.1667, 0.3333, 0.5593], ["N", 0.3333, 0.6667, 0.5593], ["N", 0.3333, 0.1667, 0.5593], ["N", 0.5, 0.5, 0.5593], ["N", 0.6667, 0.8333, 0.5593], ["N", 0.5, 0.0, 0.5593], ["N", 0.6667, 0.3333, 0.5593], ["N", 0.8333, 0.6667, 0.5593], ["N", 0.8333, 0.1667, 0.5593], ["Ga", 0.0, 0.5, 0.5152], ["Ga", 0.1667, 0.8333, 0.5152], ["Ga", 0.0, 0.0, 0.5152], ["Ga", 0.1667, 0.3333, 0.5152], ["Ga", 0.3333, 0.6667, 0.5152], ["Ga", 0.3333, 0.1667, 0.5152], ["Ga", 0.5, 0.5, 0.5152], ["Ga", 0.6667, 0.8333, 0.5152], ["Ga", 0.5, 0.0, 0.5152], ["Ga", 0.6667, 0.3333, 0.5152], ["Ga", 0.8333, 0.6667, 0.5152], ["Ga", 0.8333, 0.1667, 0.5152], ["N", 0.1667, 0.6667, 0.5007], ["N", 0.3333, 1.0, 0.5007], ["N", 0.1667, 0.1667, 0.5007], ["N", 0.3333, 0.5, 0.5007], ["N", 0.5, 0.8333, 0.5007], ["N", 0.5, 0.3333, 0.5007], ["N", 0.6667, 0.6667, 0.5007], ["N", 0.8333, 1.0, 0.5007], ["N", 0.6667, 0.1667, 0.5007], ["N", 0.8333, 0.5, 0.5007], ["N", 0.0, 0.8333, 0.5007], ["N", 1.0, 0.3333, 0.5007], ["Ga", 0.1667, 0.6667, 0.4566], ["Ga", 0.3333, 1.0, 0.4566], ["Ga", 0.1667, 0.1667, 0.4566], ["Ga", 0.3333, 0.5, 0.4566], ["Ga", 0.5, 0.8333, 0.4566], ["Ga", 0.5, 0.3333, 0.4566], ["Ga", 0.6667, 0.6667, 0.4566], ["Ga", 0.8333, 1.0, 0.4566], ["Ga", 0.6667, 0.1667, 0.4566], ["Ga", 0.8333, 0.5, 0.4566], ["Ga", 0.0, 0.8333, 0.4566], ["Ga", 1.0, 0.3333, 0.4566], ["N", 0.0, 0.5, 0.4422], ["N", 0.1667, 0.8333, 0.4422], ["N", 0.0, 0.0, 0.4422], ["N", 0.1667, 0.3333, 0.4422], ["N", 0.3333, 0.6667, 0.4422], ["N", 0.3333, 0.1667, 0.4422], ["N", 0.5, 0.5, 0.4422], ["N", 0.6667, 0.8333, 0.4422], ["N", 0.5, 0.0, 0.4422], ["N", 0.6667, 0.3333, 0.4422], ["N", 0.8333, 0.6667, 0.4422], ["N", 0.8333, 0.1667, 0.4422], ["Ga", 0.0, 0.5, 0.3981], ["Ga", 0.1667, 0.8333, 0.3981], ["Ga", 0.0, 0.0, 0.3981], ["Ga", 0.1667, 0.3333, 0.3981], ["Ga", 0.3333, 0.6667, 0.3981], ["Ga", 0.3333, 0.1667, 0.3981], ["Ga", 0.5, 0.5, 0.3981], ["Ga", 0.6667, 0.8333, 0.3981], ["Ga", 0.5, 0.0, 0.3981], ["Ga", 0.6667, 0.3333, 0.3981], ["Ga", 0.8333, 0.6667, 0.3981], ["Ga", 0.8333, 0.1667, 0.3981], ["N", 0.1667, 0.6667, 0.3837], ["N", 0.3333, 1.0, 0.3837], ["N", 0.1667, 0.1667, 0.3837], ["N", 0.3333, 0.5, 0.3837], ["N", 0.5, 0.8333, 0.3837], ["N", 0.5, 0.3333, 0.3837], ["N", 0.6667, 0.6667, 0.3837], ["N", 0.8333, 1.0, 0.3837], ["N", 0.6667, 0.1667, 0.3837], ["N", 0.8333, 0.5, 0.3837], ["N", 0.0, 0.8333, 0.3837], ["N", 1.0, 0.3333, 0.3837], ["H", 0.3333, 1.0, 0.3607], ["H", 0.1667, 0.1667, 0.3607], ["H", 0.3333, 0.5, 0.3607], ["H", 0.5, 0.8333, 0.3607], ["H", 0.6667, 0.6667, 0.3607], ["H", 0.6667, 0.1667, 0.3607], ["H", 0.8333, 0.5, 0.3607], ["H", 0.0, 0.8333, 0.3607], ["H", 1.0, 0.3333, 0.3607], ["Ga", 0.9989, 0.5024, 0.0011], ["Ga", 0.1658, 0.8327, 0.0014], ["Ga", 0.9993, 0.9973, 0.9986], ["Ga", 0.1677, 0.3342, 0.0011], ["Ga", 0.3351, 0.665, 0.9996], ["Ga", 0.3383, 0.1691, 0.9996], ["Ga", 0.5, 0.4967, 0.0003], ["Ga", 0.6673, 0.836, 0.0003], ["Ga", 0.4989, 0.9958, 0.0016], ["Ga", 0.6682, 0.3333, 0.9988], ["Ga", 0.8365, 0.6675, 0.0016], ["Ga", 0.8364, 0.1645, 0.0008], ["N", 0.1698, 0.6675, 0.0142], ["N", 0.3338, 0.0005, 0.0148], ["N", 0.1677, 0.1655, 0.013], ["N", 0.3356, 0.4995, 0.0147], ["N", 0.4994, 0.8305, 0.0155], ["N", 0.5023, 0.3335, 0.0148], ["N", 0.6663, 0.6662, 0.0139], ["N", 0.8356, 0.9989, 0.015], ["N", 0.668, 0.1649, 0.0134], ["N", 0.8319, 0.4994, 0.0151], ["N", 0.0014, 0.8347, 0.0154], ["N", 0.0007, 0.3341, 0.015], ["Ga", 0.1675, 0.6669, 0.0584], ["Ga", 0.3334, 0.0004, 0.0586], ["Ga", 0.1667, 0.166, 0.0578], ["Ga", 0.334, 0.5003, 0.0585], ["Ga", 0.4999, 0.8327, 0.0588], ["Ga", 0.5005, 0.3335, 0.0584], ["Ga", 0.6663, 0.6666, 0.0582], ["Ga", 0.8339, 0.9997, 0.0585], ["Ga", 0.6671, 0.1668, 0.058], ["Ga", 0.8327, 0.4997, 0.0587], ["Ga", 0.0001, 0.834, 0.0588], ["Ga", 0.0001, 0.3335, 0.0587], ["N", 0.0, 0.5, 0.0729], ["N", 0.1667, 0.8333, 0.0729], ["N", 0.0, 0.0, 0.0729], ["N", 0.1667, 0.3333, 0.0729], ["N", 0.3333, 0.6667, 0.0729], ["N", 0.3333, 0.1667, 0.0729], ["N", 0.5, 0.5, 0.0729], ["N", 0.6667, 0.8333, 0.0729], ["N", 0.5, 0.0, 0.0729], ["N", 0.6667, 0.3333, 0.0729], ["N", 0.8333, 0.6667, 0.0729], ["N", 0.8333, 0.1667, 0.0729], ["Ga", 0.0, 0.5, 0.117], ["Ga", 0.1667, 0.8333, 0.117], ["Ga", 0.0, 0.0, 0.117], ["Ga", 0.1667, 0.3333, 0.117], ["Ga", 0.3333, 0.6667, 0.117], ["Ga", 0.3333, 0.1667, 0.117], ["Ga", 0.5, 0.5, 0.117], ["Ga", 0.6667, 0.8333, 0.117], ["Ga", 0.5, 0.0, 0.117], ["Ga", 0.6667, 0.3333, 0.117], ["Ga", 0.8333, 0.6667, 0.117], ["Ga", 0.8333, 0.1667, 0.117], ["N", 0.1667, 0.6667, 0.1315], ["N", 0.3333, 1.0, 0.1315], ["N", 0.1667, 0.1667, 0.1315], ["N", 0.3333, 0.5, 0.1315], ["N", 0.5, 0.8333, 0.1315], ["N", 0.5, 0.3333, 0.1315], ["N", 0.6667, 0.6667, 0.1315], ["N", 0.8333, 1.0, 0.1315], ["N", 0.6667, 0.1667, 0.1315], ["N", 0.8333, 0.5, 0.1315], ["N", 0.0, 0.8333, 0.1315], ["N", 1.0, 0.3333, 0.1315], ["Ga", 0.1667, 0.6667, 0.1756], ["Ga", 0.3333, 1.0, 0.1756], ["Ga", 0.1667, 0.1667, 0.1756], ["Ga", 0.3333, 0.5, 0.1756], ["Ga", 0.5, 0.8333, 0.1756], ["Ga", 0.5, 0.3333, 0.1756], ["Ga", 0.6667, 0.6667, 0.1756], ["Ga", 0.8333, 1.0, 0.1756], ["Ga", 0.6667, 0.1667, 0.1756], ["Ga", 0.8333, 0.5, 0.1756], ["Ga", 0.0, 0.8333, 0.1756], ["Ga", 1.0, 0.3333, 0.1756], ["N", 0.0, 0.5, 0.19], ["N", 0.1667, 0.8333, 0.19], ["N", 0.0, 0.0, 0.19], ["N", 0.1667, 0.3333, 0.19], ["N", 0.3333, 0.6667, 0.19], ["N", 0.3333, 0.1667, 0.19], ["N", 0.5, 0.5, 0.19], ["N", 0.6667, 0.8333, 0.19], ["N", 0.5, 0.0, 0.19], ["N", 0.6667, 0.3333, 0.19], ["N", 0.8333, 0.6667, 0.19], ["N", 0.8333, 0.1667, 0.19], ["Ga", 0.0, 0.5, 0.2341], ["Ga", 0.1667, 0.8333, 0.2341], ["Ga", 0.0, 0.0, 0.2341], ["Ga", 0.1667, 0.3333, 0.2341], ["Ga", 0.3333, 0.6667, 0.2341], ["Ga", 0.3333, 0.1667, 0.2341], ["Ga", 0.5, 0.5, 0.2341], ["Ga", 0.6667, 0.8333, 0.2341], ["Ga", 0.5, 0.0, 0.2341], ["Ga", 0.6667, 0.3333, 0.2341], ["Ga", 0.8333, 0.6667, 0.2341], ["Ga", 0.8333, 0.1667, 0.2341], ["N", 0.1667, 0.6667, 0.2485], ["N", 0.3333, 1.0, 0.2485], ["N", 0.1667, 0.1667, 0.2485], ["N", 0.3333, 0.5, 0.2485], ["N", 0.5, 0.8333, 0.2485], ["N", 0.5, 0.3333, 0.2485], ["N", 0.6667, 0.6667, 0.2485], ["N", 0.8333, 1.0, 0.2485], ["N", 0.6667, 0.1667, 0.2485], ["N", 0.8333, 0.5, 0.2485], ["N", 0.0, 0.8333, 0.2485], ["N", 1.0, 0.3333, 0.2485], ["H", 0.3333, 1.0, 0.2715], ["H", 0.1667, 0.1667, 0.2715], ["H", 0.3333, 0.5, 0.2715], ["H", 0.5, 0.8333, 0.2715], ["H", 0.6667, 0.6667, 0.2715], ["H", 0.6667, 0.1667, 0.2715], ["H", 0.8333, 0.5, 0.2715], ["H", 0.0, 0.8333, 0.2715], ["H", 1.0, 0.3333, 0.2715], ["O", 0.6527, 0.854, 0.8385], ["O", 0.804, 0.391, 0.785], ["O", 0.921, 0.4615, 0.8588], ["O", 0.8639, 0.2559, 0.9029], ["O", 0.4128, 0.0945, 0.7184], ["O", 0.1377, 0.9224, 0.7865], ["O", 0.3684, 0.1702, 0.9585], ["Hf", 0.1799, 0.1865, 0.7005], ["N", 0.9226, 0.3979, 0.7348], ["O", 0.9537, 0.2495, 0.7837], ["N", 0.498, 0.6704, 0.9091], ["O", 0.3983, 0.0834, 0.7798], ["Ta", 0.7572, 0.2312, 0.7591], ["O", 0.3896, 0.2355, 0.8468], ["O", 0.8085, 0.8059, 0.7249], ["O", 0.6565, 0.832, 0.6744], ["O", 0.0275, 0.0115, 0.6747], ["N", 0.0894, 0.2781, 0.7287], ["O", 0.8167, 0.6997, 0.673], ["Ta", 0.2144, 0.7765, 0.8723], ["O", 0.1618, 0.2837, 0.8577], ["Hf", 0.0226, 0.355, 0.8696], ["Hf", 0.1953, 0.1534, 0.8808], ["O", 0.2019, 0.571, 0.728], ["O", 0.1314, 0.6676, 0.8358], ["Ta", 0.7367, 0.033, 0.822], ["Hf", 0.379, 0.4056, 0.7638], ["O", 0.2858, 0.9411, 0.852], ["O", 0.6249, 0.5858, 0.8613], ["Hf", 0.5196, 0.6898, 0.8615], ["Hf", 0.8329, 0.5323, 0.7471], ["O", 0.1223, 0.2981, 0.6717], ["Ta", 0.2865, 0.9853, 0.7464], ["O", 0.4078, 0.5469, 0.8301], ["Hf", 0.5449, 0.3343, 0.9259], ["O", 0.3577, 0.6598, 0.9579], ["Ta", 0.6474, 0.9786, 0.6963], ["O", 0.6666, 0.5072, 0.7231], ["Hf", 0.6718, 0.674, 0.9378], ["O", 0.2791, 0.8158, 0.734], ["O", 0.8845, 0.9906, 0.8037], ["O", 0.5043, 0.4933, 0.9573], ["Hf", 0.9623, 0.8585, 0.8097], ["O", 0.1133, 0.4205, 0.8268], ["Ta", 0.0783, 0.4017, 0.7584], ["O", 0.9817, 0.979, 0.9571], ["Hf", 0.5228, 0.4286, 0.8307], ["O", 0.9894, 0.5005, 0.9603], ["O", 0.3577, 0.3018, 0.7264], ["Hf", 0.0701, 0.1931, 0.8172], ["O", 0.6717, 0.0704, 0.7859], ["O", 0.7117, 0.4495, 0.8331], ["O", 0.0842, 0.5657, 0.7856], ["Hf", 0.2867, 0.072, 0.8173], ["O", 0.5227, 0.4959, 0.675], ["O", 0.671, 0.3432, 0.8888], ["O", 0.487, 0.1302, 0.9098], ["Ta", 0.5001, 0.8232, 0.9334], ["Hf", 0.6608, 0.1579, 0.8879], ["Hf", 0.8545, 0.0183, 0.9283], ["O", 0.6526, 0.9817, 0.9092], ["O", 0.1379, 0.0044, 0.7266], ["Hf", 0.9708, 0.8344, 0.7015], ["O", 0.5387, 0.858, 0.7278], ["O", 0.832, 0.8287, 0.9113], ["O", 0.8168, 0.1341, 0.6709], ["O", 0.3827, 0.7661, 0.7883], ["Hf", 0.927, 0.5473, 0.8149], ["O", 0.8705, 0.1654, 0.9595], ["Ta", 0.3748, 0.6985, 0.7486], ["O", 0.1758, 0.9873, 0.909], ["Hf", 0.6385, 0.6577, 0.7036], ["O", 0.6927, 0.5396, 0.9129], ["O", 0.0231, 0.1273, 0.9037], ["O", 0.1552, 0.8467, 0.9598], ["O", 0.6284, 0.0866, 0.847], ["Hf", 0.0025, 0.3594, 0.9388], ["O", 0.9147, 0.7089, 0.8407], ["O", 0.8842, 0.6636, 0.7833], ["O", 0.34, 0.8365, 0.908], ["Hf", 0.3206, 0.4781, 0.9275], ["O", 0.1715, 0.3605, 0.9596], ["Hf", 0.0021, 0.8235, 0.93], ["O", 0.6416, 0.2786, 0.7391], ["O", 0.8435, 0.6911, 0.9603], ["O", 0.1249, 0.8066, 0.6737], ["N", 0.1516, 0.4597, 0.9053], ["O", 0.3439, 0.7105, 0.8563], ["Ta", 0.2538, 0.6018, 0.8149], ["O", 0.3408, 0.2065, 0.673], ["O", 0.7746, 0.1256, 0.7247], ["O", 0.3547, 0.3277, 0.9077], ["Hf", 0.7948, 0.5477, 0.8733], ["O", 0.0169, 0.4913, 0.675], ["N", 0.2775, 0.5104, 0.7758], ["Ta", 0.1638, 0.6719, 0.6953], ["O", 0.6613, 0.3327, 0.9582], ["O", 0.0337, 0.7116, 0.8951], ["Hf", 0.9582, 0.2974, 0.697], ["O", 0.4626, 0.9513, 0.9607], ["O", 0.5264, 0.003, 0.6732], ["Hf", 0.5269, 0.3042, 0.7025], ["O", 0.4796, 0.6038, 0.7367], ["N", 0.6598, 0.8449, 0.9576], ["O", 0.8948, 0.1682, 0.8442], ["N", 0.1007, 0.0345, 0.8384], ["O", 0.5425, 0.4504, 0.7871], ["N", 0.3087, 0.6935, 0.6732], ["Hf", 0.3306, 0.9978, 0.9363], ["O", 0.9865, 0.676, 0.7221], ["O", 0.2485, 0.2406, 0.7934], ["O", 0.6582, 0.3138, 0.6726]]}, "definitions": "The barrier for holes is the channel's valence edge less the insulator's, and that for electrons is the insulator's conduction edge less the channel's. By our own rule, the glass's valence edge passes over one filled level for every 20 anions, which in oxides usually puts it 0.2 to 0.7 eV under the highest, and with nitrogen can put it further. Its conduction edge passes over up to as many empty levels that are spread over fewer than ten atoms.", "run_times": ["r²SCAN and HSE06 on the channel's crystal (4 atoms): 11 s on 16 vCPUs (Intel Xeon).", "melt, quench and vibrations of the glass with PET-MAD, 6 runs (101 atoms): 1,751 to 3,455 s each on 4 vCPUs (AMD EPYC).", "r²SCAN relaxation of the glass in the DFT code, 6 runs (101 atoms): 184 to 347 s each on 16 vCPUs (Intel Xeon).", "levels of the glass in the DFT code, once with HSE06 and twice with dielectric-dependent PBE0, 6 runs (101 atoms): 477 to 1,176 s each on 16 vCPUs (Intel Xeon).", "melt and quench of the insulator on the channel with PET-MAD, 10 runs (280 atoms): 1,127 to 1,305 s each on 16 vCPUs (AMD EPYC).", "r²SCAN relaxation of the stack in the DFT code, 10 runs (370 atoms): 447 to 1,596 s each on 16 vCPUs (Intel Xeon)."]}